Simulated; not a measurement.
{"property": "adsorption energy", "adsorbate": "Zr(NMe2)4", "adsorbate_name": "tetrakis(dimethylamido)zirconium", "adsorbate_formula": "C8H24N4Zr", "surface": "α-quartz SiO₂(0001) with 9.7 geminal silanols per nm²", "series": ["Adsorption of compounds of Zr on α-quartz SiO₂(0001) with 9.7 geminal silanols per nm², changing the ligands", "Adsorption of Zr(NMe2)4 on hydroxylated SiO₂, changing its form and face"], "definition": "The energy of the slab with one adsorbate, less those of the relaxed clean slab and the free adsorbate, so that a negative one means binding. It has no zero-point, thermal or spin–orbit term.", "method": "Plane-wave PAW DFT, with a dipole correction and Gaussian smearing of 0.01 eV, extrapolated to none. r²SCAN+rVV10 relaxed the slabs at a cutoff of 570 eV with the Γ point. rev-vdW-DF2, RPBE-D3, HSE06-D3 and ωB97M-V are self-consistent single points on those structures, at 510 eV (570 for ωB97M-V). D3 is the dftd3 library's, with zero damping for RPBE and Becke–Johnson damping for HSE06. The free adsorbate is in a box, at Γ, relaxed from a conformer that the learned potential OrbMol chose. The DFT code's cutoffs are the middle of a smooth edge, and its single points have its search for lower electronic states. The slab's runs have no spin, and that with the adsorbate was tested for a magnetic state.", "slab": "The slab was cut from the bulk crystal, with five planes of Si. Its lowest layers are held at the bulk's places, and their cut bonds are capped with OH. Its top was annealed with the learned potential PET-MAD-S 1.6, and r²SCAN+rVV10 then chose among several forms. Its cell has 35 Si, 84 O and 28 H, and one adsorbate on one side, which is 0.70 per nm².", "search": "The learned potential PET-MAD with D3 and another learned potential proposed poses from 240 starts and 48 further moves. DFT took a few steps in 13 trials, and went on to relax 8. The search was for the whole molecule, and didn't look for its reactions, whose products may lie much lower. Starts were put in contact, so a barrier may lie between the gas and a structure here.", "known_errors": "Against 14 measured energies of small molecules on hydroxylated silica, r²SCAN+rVV10 failed our check. It missed them by 0.51 eV on average (95% of their mean), mostly binding too strongly, and changes between like cases by 0.30 eV (326%). The other methods' errors in the energies were 83% in rev-vdW-DF2, 78% in RPBE-D3, 101% in HSE06-D3 and 93% in ωB97M-V. All but one of those cases set a powder against the best site of a small patch of glass, which has deep hollows and strained Si. They leave out additions across a Si–O bond, by a rule made after the first results. On quartz, the one crystal, r²SCAN+rVV10's error was 5%. None of those adsorbates had Zr. In 76 adsorptions of molecules on silicon and, less often, its oxide and nitride, mostly weak ones, the mean differences from our values corrected to CCSD(T) were 8% (0.05 eV) for r²SCAN+rVV10, 10% for rev-vdW-DF2, 12% for ωB97M-V, 15% for RPBE-D3 and 17% for HSE06-D3. In 70 random cases, two searches that were at least as thorough as this one differed by over 0.05 eV in five (by up to 1.2 eV, or about 50%), and in a sixth only one of them found a minimum with the molecule whole. So a lower structure is missed in a few per cent or more. In 25 cases, 1.3 to 2 times the area moved the energy by 0.02 eV on average (1%), and 0.19 at most. In 27 cases on nine crystalline faces, a slab half as thick again moved it by 0.01 eV on average (1%) and 0.08 at most, but on rutile TiO₂(110) the thickness moved it by up to 0.3 eV (12%).", "adsorption_energy_eV": {"r²SCAN+rVV10": -0.81, "rev-vdW-DF2": -0.6, "RPBE-D3": -0.68, "HSE06-D3": -0.77, "ωB97M-V": -0.85}, "agreement": "The 5 functionals agree on the sign. They span 0.25 eV, or 31% of r²SCAN+rVV10's value.", "lower_product_from_another_start": {"about": "So in r²SCAN+rVV10 the whole adsorbate is at best metastable. The barrier to this wasn't calculated and may be high, and other products may lie lower.", "binding": "It has become C8H25N4Zr (with H from the slab, bonded to the surface's O). Within the slab 1 O–H bond opened.", "energy_from_the_same_zero_eV": {"r²SCAN+rVV10": -2.19, "rev-vdW-DF2": -1.86, "RPBE-D3": -1.91, "HSE06-D3": -2.05, "ωB97M-V": -2.27}}, "log10_of_the_desorption_rate_per_s": {"about": "Only an estimate, which takes the binding energy for the barrier. Its prefactor of 1e16 per second is assumed, and could be off by two or three powers of ten. Each 0.1 eV of error in the energy is about another, and r²SCAN+rVV10 mostly binds too strongly, so the true rate is probably higher, and may lie outside the range. A reaction may come first.", "150 °C": {"r²SCAN+rVV10": 6, "range_over_the_functionals": [6, 9]}, "300 °C": {"r²SCAN+rVV10": 9, "range_over_the_functionals": [9, 11]}}, "in_r²SCAN+rVV10": {"geometry": {"about": "A bond here is a distance within 0.4 Å of the sum of two covalent radii, or 0.3 Å with H.", "binding": "No atom of it is within bonding distance of the surface, and it has no ordinary hydrogen bond.", "pair_that_comes_nearest_to_a_bond_ang": {"adsorbate Zr to surface O": 3.41}, "height_of_its_lowest_C_over_the_outermost_O_ang": 2.15, "largest_move_in_the_slab_but_for_H_ang": {"O": 0.04}, "shortest_distance_to_its_periodic_images_ang": 5.37}, "parts_of_the_energy_eV": {"straining_the_slab": 0.01, "straining_the_adsorbate": 0.04, "between_its_periodic_images_without_the_slab": -0.01, "joining_the_two_in_those_shapes": -0.85}, "rVV10's_term_within_the_whole_eV": -0.59, "bader_charges_e": {"net_on_the_adsorbate's_atoms": 0.03}, "dipole_of_the_free_adsorbate_debye": 0.03, "shift_of_the_vacuum_level_on_adsorption_eV": -0.06, "structure": {"about": "In Å, from the slab's nearest atom, with z along the outward normal.", "cell_ang": [[12.878, 0.0, 0.0], [-6.439, 11.153, 0.0], [0.0, 0.0, 33.0]], "adsorbate": ["Zr -2.85 -3.01 3.45", "C -5.74 -2.47 3.13", "N -4.45 -1.95 2.73", "C -4.52 -0.65 2.12", "H -6.27 -1.79 3.80", "H -6.39 -2.67 2.26", "H -5.62 -3.42 3.67", "H -5.02 -0.67 1.14", "H -3.52 -0.24 1.97", "H -5.09 0.07 2.74", "C -2.77 -3.90 6.48", "N -3.04 -2.87 5.51", "C -3.46 -1.63 6.14", "H -3.66 -4.13 7.09", "H -2.46 -4.83 5.99", "H -1.96 -3.61 7.18", "H -3.70 -0.88 5.39", "H -2.68 -1.22 6.79", "H -4.36 -1.78 6.76", "C -3.86 -5.76 2.19", "N -2.87 -4.99 2.91", "C -1.70 -5.76 3.27", "H -4.75 -5.15 1.99", "H -4.18 -6.65 2.74", "H -3.48 -6.10 1.21", "H -0.98 -5.13 3.81", "H -1.95 -6.61 3.93", "H -1.18 -6.17 2.39", "C -0.09 -2.63 2.04", "N -1.12 -2.05 2.87", "C -0.77 -0.74 3.36", "H -0.34 -3.66 1.77", "H 0.05 -2.06 1.10", "H 0.89 -2.65 2.55", "H -1.56 -0.35 4.01", "H 0.17 -0.74 3.94", "H -0.64 -0.02 2.54"], "nearest_atoms_of_the_slab": ["H 0.00 0.00 0.00", "H -2.76 -8.02 0.01", "H -1.50 -6.05 -0.11", "H 0.91 -4.80 0.00", "H -2.37 -1.23 -0.02", "H -4.59 1.56 0.02", "H -7.00 0.33 -0.11", "H 2.20 -2.83 -0.08", "H -6.11 -4.46 -0.11", "O -1.81 -7.82 0.01", "O -1.08 -5.18 -0.30", "O 0.95 0.20 -0.01", "O -7.36 -1.43 -0.01", "O -1.96 -0.37 -0.27", "O -5.16 -1.44 -1.49", "O -5.70 -3.59 -0.29", "O -4.25 -6.19 -1.48", "O -6.43 -6.22 0.01", "O -3.64 1.77 0.01", "O -6.58 1.19 -0.29", "O -0.57 -3.02 -1.48", "O 2.61 -1.97 -0.27", "H -3.67 -3.20 0.10", "O -4.74 -8.35 -0.28", "O 1.87 -4.61 0.02", "O -2.71 -3.02 0.05", "Si -6.42 -2.34 -1.01", "Si 1.87 -0.72 -1.00"]}}, "orbital_levels_from_the_vacuum_eV": {"about": "A thin slab's edges differ from a thick crystal's, and may be those of either face. An empty level within 1.2 eV of the vacuum is left out.", "r²SCAN+rVV10": {"clean_slab_over_the_whole_zone": {"highest_filled": -8.37, "lowest_empty": -1.91}, "free_adsorbate": {"highest_filled": -4.71}, "with_the_adsorbate_on_the_mesh": {"highest_filled": -4.57, "lowest_empty": -1.84, "shares_of_those_on_the_adsorbate": [0.99, 0.03]}}, "HSE06": {"clean_slab_over_the_whole_zone": {"highest_filled": -9.29, "lowest_empty": -1.64}, "free_adsorbate": {"highest_filled": -5.35}, "with_the_adsorbate_on_the_mesh": {"highest_filled": -5.18, "lowest_empty": -1.59, "shares_of_those_on_the_adsorbate": [0.99, 0.03]}}}, "runs_below": "They are those on the slab with its adsorbate, and any that ran out of memory. The references' had like inputs, and are left out with their warnings. The first steps were stopped after six on purpose, which the DFT code can call a failure.", "run_times": ["run in the DFT code that needed more memory, 4 runs: 66 to 243 s each on 8 vCPUs (AMD EPYC).", "relaxations with a learned potential, and not DFT (184 atoms): 54 s on one shared H100.", "search for poses with the learned potential PET-MAD-S 1.6.0 and D3 (184 atoms): 3,860 s on 16 vCPUs (AMD EPYC).", "r²SCAN+rVV10 first steps from several poses in the DFT code, 4 runs (184 atoms): 307 to 631 s each on 8 vCPUs (AMD EPYC).", "r²SCAN+rVV10 relaxation, 8 runs (184 atoms): 60 to 488 s each on 8 vCPUs (AMD EPYC).", "r²SCAN+rVV10 single point, 3 runs (184 atoms): 96 to 147 s each on 16 vCPUs (AMD EPYC).", "rev-vdW-DF2 and RPBE single points, 2 runs (184 atoms): 69 to 72 s each on 8 vCPUs (AMD EPYC).", "HSE06 single point, 2 runs (184 atoms): 15 to 16 s each on one H200.", "ωB97M-V single point, 2 runs (184 atoms): 23 to 24 s each on one H200."]}